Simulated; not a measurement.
{"formula": "Cu2ZnSiS4", "space_group": "Pmn2_1", "property": "surface energy and band edges", "of": {"face": "(0 1 0)", "termination": "Cu2S2, with SiS at 1.00 Å beneath it as cut"}, "method": {"name": "r²SCAN on a slab, with HSE06 for the band edges that are marked so", "program": "dft", "known_error": "In our tests on ten faces, ionisation energies were on average 0.4 eV off in HSE06 and 0.8 in r²SCAN, and up to 1.1 and 1.7 too low (MgO), and seven faces' affinities 0.3 and 0.4 eV off on average, and up to 0.9 and 1.2; the surface energy is untested."}, "notes": ["The cut breaks 8.9 Cu–S (2.30 Å) bonds per nm², for the two new faces together.", "The slab is bare and stoichiometric. A learned potential (PET-OMat) chose its cut and starting positions, from which r²SCAN relaxed it, with its middle held. A reconstruction may have been missed.", "The remaining notes are on the crystal's structure and ground state.", "r²SCAN puts Cu's and Ag's filled d levels too high, so such a compound's gap is typically 0.6 to 1.1 eV too narrow, and can close."], "values": {"surface_energy_J_per_m2": 0.29, "ionisation_energy_eV": 5.09, "electron_affinity_eV": 3.3, "ionisation_energy_hse06_eV": 5.74, "electron_affinity_hse06_eV": 3.06, "gap_at_face_eV": 1.79, "tensile_surface_stress_averaged_over_directions_N_per_m": -0.1, "outer_atoms_move_out_from_slab_middle_A": {"Cu": -0.52, "S": 0.09}}, "structure": {"cell": {"a": 7.311, "b": 6.411, "c": 6.116}, "sites": [["Cu", "4b", 0.248, 0.1718, 0], ["Zn", "2a", 0, 0.3482, 0.4907], ["Si", "2a", 0, 0.6703, 0.9897], ["S", "2a", 0, 0.3554, 0.8739], ["S", "2a", 0, 0.6803, 0.3405], ["S", "4b", 0.2371, 0.8341, 0.8712]], "relaxed_in": "r²SCAN", "starting_structure": "a measured one from the Crystallography Open Database", "slab": {"atoms": 48, "thickness_A": 19.2, "surface_cell": {"a": 6.12, "b": 7.31, "gamma": 90.0}}}, "ground_state": {"method": "r²SCAN", "program": "dft", "energy_above_hull_meV_per_atom": 0, "magnetic_order": "none"}, "run_times": {"this_property": ["The learned potential PET-OMat, first guess at the structure, which DFT may not use (16 atoms): 8 s on 4 vCPUs (Intel Xeon).", "The learned potential PET-OMat, screening and relaxations of candidate slabs, 3 runs (at most 128 atoms): from 49 s (1 face) to 4.9 min (14 faces) on 16 vCPUs, summing to 7.4 min.", "r²SCAN relaxation in a fixed cell, 6 runs (cell with vacuum): from 46 s (32 atoms, 9 k-points, 4 steps) to 31 min (144 atoms, 3 k-points, 7 steps) on 16 vCPUs (AMD EPYC), summing to 45 min.", "r²SCAN single point, 6 runs: from 8 s (16 atoms, 48 k-points) to 47 s (48 atoms, 4 k-points, cell with vacuum) on 4 vCPUs (AMD EPYC), summing to 2.4 min.", "r²SCAN single point, 6 runs (cell with vacuum): from 28 s (48 atoms, 12 k-points) to 7.8 min (144 atoms, 4 k-points) on 16 vCPUs (AMD EPYC), summing to 14 min.", "r²SCAN single point with band energies, 3 runs (cell with vacuum): from 3.0 min (48 atoms, 12 k-points, bands at 16 k-points) to 38 min (144 atoms, 4 k-points, bands at 10 k-points) on 16 vCPUs, summing to 45 min.", "r²SCAN single point with band energies, 2 runs (16 atoms, 36 k-points, bands at 1 k-point): 19 to 20 s each on 4 vCPUs (Intel Xeon).", "HSE06 single point with band energies (16 atoms, 36 k-points, bands at 1 k-point): 68 s on 16 vCPUs (AMD EPYC).", "HSE06 single point, 2 runs (4 k-points, cell with vacuum): 2.1 min (32 atoms) and 18 min (48 atoms) on 16 vCPUs (AMD EPYC).", "HSE06 single point (96 atoms, 2 k-points, cell with vacuum): 43 min on 32 vCPUs (Intel Xeon).", "Together these used 58 vCPU-hours.", "These runs were for 3 cuts of its faces together."]}}